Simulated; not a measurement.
{"formula": "CuIn2PSe2", "space_group": "I-4m2", "property": "refractive index and optical absorption", "method": {"name": "r²SCAN+rVV10 by independent particles, moved to HSE06's gap, without excitons, local fields, phonons or spin–orbit coupling", "program": "dft"}, "notes": ["The remaining notes are on the crystal's structure and ground state.", "r²SCAN+rVV10 puts Cu's and Ag's filled d levels too high, so such a compound's gap is typically 0.6 to 1.1 eV too narrow, and can close."], "caution": "Some of these results are doubtful; see the notes after them.", "values": {"refractive_index_at_589_nm": null, "onset_of_direct_absorption_at_1_per_μm_eV": null}, "structure": {"cell": {"a": 4.13, "c": 17.339}, "sites": [["Cu", "2a", 0, 0, 0], ["In", "4e", 0, 0, 0.3353], ["P", "2c", 0, 0.5, 0.25], ["Se", "4f", 0, 0.5, 0.5722]], "relaxed_in": "r²SCAN+rVV10", "starting_structure": "a calculated one, made by putting other elements into a structure from the Materials Project or the Crystallography Open Database and relaxing it with the learned potential PET-OMat"}, "ground_state": {"method": "r²SCAN+rVV10", "program": "dft", "energy_above_hull_meV_per_atom": 12, "magnetic_order": "none"}, "notes_on_the_results": {"notes": ["The unshifted direct gap is under 0.15 eV. The dipoles grow as one over that gap, and a shift doesn't shrink them, so the absorption near the edge can be far too high. So none of the figures in these notes is given as a value.", "Optical spectrum by independent particles, in the DFT code with r²SCAN+rVV10, without excitons, local fields, phonons or spin–orbit coupling. Every transition is moved up by 0.71 eV, which makes the least direct gap 0.82 eV, as in HSE06. That is also its band gap.", "The transition across r²SCAN+rVV10's least direct gap, at Γ, is allowed: its Kane energy 2|p|²/m is 3.2 eV, as a mean over polarisations (4.8 across c and 0.00 along c). That is summed over the 2 transitions within about 0.03 eV of the lowest. Another strong one lies only 0.04 eV higher, and isn't counted.", "Averaged over polarisations, absorption reaches 1 per μm (10⁴ cm⁻¹) at 0.84 eV, which is 0.01 eV above the band gap of 0.82 eV, and 10 per μm at 2.12 eV. At 589 nm (2.10 eV) it is 9.4 per μm.", "The polarisations' onsets lie close together: their spread, from where one reaches 1 per μm to where all do, is 0.04 eV.", "Up to 8 eV, the mean ε₂ has peaks of 10 at 4.7 eV and 12 at 6.0 eV.", "With the ions held, the mean permittivity is 9.36 in the static limit, for a long-wave index of 3.06 and a birefringence of 0.106. At 589 nm the mean refractive index is 3.29 (3.27 across c and 3.34 along c), with a birefringence of 0.062. That photon's energy lies above the direct gap, so the index there is the real part of a complex one, and can change fast with the wavelength. The mean index doesn't rise from 656 nm to 486, where it is 3.15 and 3.06, so it has no Abbe number.", "Sunlight (AM1.5G) offers 53.1 mA/cm² above the band gap of 0.82 eV, of which a film 500 nm thick on a mirror, with no reflection at its front, absorbs 52.4. With only the radiative loss of a perfect absorber with that gap, the film's efficiency would be 26.0%.", "The shift exceeds the gap that it corrects, so the strength of the absorption near the edge is uncertain."], "on_the_method": {"known_error": "Our tests don't cover a spectrum that fails its checks."}}, "run_times": {"this_property": ["HSE06 single point, 2 runs (6 atoms, 147 k-points): 18 to 39 s each on 16 vCPUs (AMD EPYC).", "HSE06 single point with band energies (6 atoms, 147 k-points, bands at 3 k-points): 41 s on 16 vCPUs (AMD EPYC).", "r²SCAN+rVV10 single point with independent-particle optics, 2 runs (6 atoms, 243 k-points): 11 s (1 k-point for the optics, 9 empty bands) and 4.2 min (28 empty bands) on 4 vCPUs (AMD EPYC).", "Together these used 44 vCPU-minutes."]}}